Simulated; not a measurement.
{"formula": "C10H10N2O2S", "space_group": "Cc", "property": "spin–orbit splittings at the band edges", "method": {"name": "r²SCAN with spin–orbit coupling", "program": "dft", "known_error": "In our tests on 11 semiconductors with no atom heavier than tellurium, r²SCAN's split-off energies were typically 5% under the measured ones (in Carrier and Wei, arXiv:cond-mat/0403409), while its gaps are usually too narrow, and its spin splittings have had only one test against measurement (Sakano et al., arXiv:1205.3005)."}, "notes": ["The bands, and so the gap, were made self-consistent with spin–orbit coupling, with no atom moved.", "The remaining notes are on the crystal's structure and ground state.", "In a crystal of molecules, the gap in r²SCAN+rVV10 was typically 35 to 45% narrower than by G₀W₀ in our tests."], "caution": "The crystal's structure or ground state is in some doubt; see the notes after the results.", "structure": {"cell": {"a": 8.557, "b": 13.447, "c": 9.479, "beta": 114.01}, "sites": [["C", "4a", 0, 0.0012, 0], ["C", "4a", 0.0404, 0.2585, 0.7913], ["C", "4a", 0.0523, 0.3236, 0.1744], ["C", "4a", 0.0638, 0.2849, 0.3157], ["C", "4a", 0.1583, 0.4002, 0.1682], ["C", "4a", 0.1841, 0.3197, 0.4556], ["C", "4a", 0.2799, 0.4336, 0.3085], ["C", "4a", 0.3069, 0.0063, 0.2452], ["C", "4a", 0.2963, 0.3935, 0.4513], ["C", "4a", 0.3722, 0.0977, 0.1931], ["H", "4a", -0.0234, 0.2263, 0.3154], ["H", "4a", 0.0759, 0.2136, 0.895], ["H", "4a", 0.1552, 0.2798, 0.7756], ["H", "4a", 0.1478, 0.4306, 0.0589], ["H", "4a", 0.1921, 0.2892, 0.564], ["H", "4a", 0.2397, 0.0276, 0.3166], ["H", "4a", 0.4152, 0.0393, 0.819], ["H", "4a", 0.4422, 0.4639, 0.7609], ["H", "4a", 0.4531, 0.2812, 0.1898], ["H", "4a", 0.4578, 0.2058, 0.5675], ["O", "4a", 0.3521, 0.1179, 0.0628], ["O", "4a", 0.4592, 0.1537, 0.3171], ["N", "4a", 0.4108, 0.5016, 0.3439], ["N", "4a", 0.4351, 0.4364, 0.5698], ["S", "4a", 0.1795, 0.0737, 0.5888]], "relaxed_in": "r²SCAN+rVV10", "starting_structure": "a measured one from the Crystallography Open Database"}, "values": {"r²SCAN_gap_without_the_coupling_eV": 3.56, "r²SCAN_gap_with_the_coupling_eV": 3.56, "valence_top_at": "Γ", "conduction_bottom_at": "Γ", "valence_spin_splitting_meV": 0, "valence_spin_splitting_coefficient_α_eV_Å": "under 0.05", "conduction_spin_splitting_meV": 0, "conduction_spin_splitting_coefficient_α_eV_Å": "under 0.05"}, "ground_state": {"method": "r²SCAN+rVV10", "program": "dft", "energy_above_hull_meV_per_atom": 210, "magnetic_order": "none"}, "notes_on_the_results": {"notes": ["Without the coupling, neither edge is a threefold level that lies clear of the other bands, so no split-off energy is given.", "Spins at the valence edge: the band's two branches lie within 1 meV of each other. Near Γ they have no splitting that is linear in k, or one with a coefficient under 0.05 eV Å. The fit gives about 0.005, which is too small to be resolved here.", "Spins at the conduction edge: the band's two branches lie within 1 meV of each other. Near Γ they have no splitting that is linear in k, or one with a coefficient under 0.05 eV Å.", "The remaining notes are on the crystal's structure and ground state.", "Its volume ends 8% smaller and its cell's a ends 8% shorter than in the measured structure from which it began. The calculation leaves out thermal and zero-point expansion."]}, "run_times": {"this_property": ["r²SCAN single point, 2 runs (50 atoms): 10 s (3×3×3 k-mesh) and 21 s (84 k-points) on 16 vCPUs (Intel Xeon).", "r²SCAN single point with band energies, 2 runs (50 atoms, 3×3×3 k-mesh): 7 s (bands at 5 k-points) and 24 s (bands at 64 k-points) on 16 vCPUs (AMD EPYC).", "r²SCAN+SOC single point with band energies (50 atoms, 3×3×3 k-mesh, with a search for the band edges over many further k-points): 69 s on 16 vCPUs (AMD EPYC).", "Together these used 35 vCPU-minutes."]}}